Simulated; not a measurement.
{"formula": "Y8RuAu2", "space_group": "C2/m", "property": "magnetic ground state among collinear orders", "method": {"name": "r²SCAN", "program": "dft", "known_error": "On metals with no moment on V to Ni or in an f shell in our tests, it told rightly whether a magnet has a net moment or is an antiferromagnet in 4 of 7, gave moments to 7 of 18 that have no magnetic order, and made weak magnets' moments several times too large. Its competing phases and elements may have used any of our builds. Put on one zero, their energies agreed within 0.13 meV per atom in nine of ten, but about one magnetic run in fifty ended in another state."}, "notes": ["The moments are spins alone, and a site's is that within a sphere whose radius is about 0.4 of its atom's shortest bond.", "A label such as Y1 counts that element's sites, in the structure's order.", "The values with spin–orbit coupling rest on a further run, with no atom moved and the spins started along c. All the others leave it out.", "The polarisation is averaged over about 0.1 eV."], "caution": "Some of these results are doubtful; see the notes after them.", "values": {"magnetic_order": "ferromagnetic", "kind_of_order_is_decided_in_this_method": false, "net_moment_μB_per_formula_unit": 0.6, "magnetisation_T": 0.024, "site_moments_μB": {"Y1": 0.09, "Y4": 0.04}, "spin_polarisation_at_fermi_level_percent": 19, "with_spin_orbit": {"net_spin_moment_μB_per_formula_unit": 0.64}, "without_it_on_the_same_k_points": {"net_spin_moment_μB_per_formula_unit": 0.62}, "list_of_orders": [{"order": "parallel spins", "energy_meV_per_magnetic_atom": 0}, {"order": "no moments", "energy_meV_per_magnetic_atom": 10.6}]}, "structure": {"cell": {"a": 17.429, "b": 5.161, "c": 6.818, "beta": 107.22}, "sites": [["Y", "4i", 0.0902, 0, 0.4341], ["Y", "4i", 0.1616, 0, 0.9656], ["Y", "4i", 0.3004, 0, 0.6909], ["Y", "4i", 0.4697, 0, 0.2054], ["Ru", "2a", 0, 0, 0], ["Au", "4i", 0.3139, 0, 0.2842]], "relaxed_in": "r²SCAN", "starting_structure": "a calculated one from the Alexandria database"}, "ground_state": {"method": "r²SCAN", "program": "dft", "energy_above_hull_meV_per_atom": 43}, "notes_on_the_results": {"notes": ["By their coarse meshes of k-points, the list's energies can be several meV off.", "The magnetic order is undecided, since a rougher run with opposed spins, which are slight within the atomic spheres, ended near or below parallel spins and wasn't followed up. The values are for the lowest of the other states. DFT often gives a metal weak moments that the real one lacks, so this one's may not be real.", "No state is clearly lower than this one, of those found from seven collinear starts. The list's distances and energies, per magnetic atom, are from rougher runs with fewer k-points, on the structure relaxed from parallel spins. With the two compared states relaxed and with the full k-points, the best other state lies 10.1 meV per magnetic atom higher. One rougher run, whose opposed spins are slight within the atomic spheres, ended 2.2 meV per magnetic atom above parallel spins, and isn't counted among the other states. So parallel spins may lead by less or not at all. The atoms that count as magnetic here are 1/4 of the Y."]}}